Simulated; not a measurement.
{"formula": "TlHgIF2", "space_group": "P2_1/m", "property": "spin–orbit splittings at the band edges", "method": {"name": "r²SCAN with spin–orbit coupling", "program": "dft", "known_error": "In our tests on 11 semiconductors with no atom heavier than tellurium, r²SCAN's split-off energies were typically 5% under the measured ones (in Carrier and Wei, arXiv:cond-mat/0403409), while its gaps are usually too narrow, and its spin splittings have had only one test against measurement (Sakano et al., arXiv:1205.3005)."}, "notes": ["The bands, and so the gap, were made self-consistent with spin–orbit coupling, with no atom moved.", "The crystal has an inversion, which with time reversal keeps every level twofold, so no band's spins are split.", "Coordinates of k are in the reciprocal axes of the conventional cell.", "The remaining notes are on the crystal's structure and ground state.", "Without spin–orbit coupling, the gap in r²SCAN+rVV10 of a halide of Tl or Pb is typically about 10% too narrow.", "With spin–orbit coupling a gap in r²SCAN+rVV10 is usually too narrow, so it needn't be nearer the real one than the gap without."], "structure": {"cell": {"a": 6.643, "b": 4.302, "c": 8.739, "beta": 101.98}, "sites": [["Tl", "2e", 0.1992, 0.25, 0.4163], ["Hg", "2e", 0.1904, 0.25, 0.9208], ["I", "2e", 0.5341, 0.25, 0.8052], ["F", "2e", 1.0002, 0.25, 0.1011], ["F", "2e", 1.0037, 0.25, 0.6538]], "relaxed_in": "r²SCAN+rVV10", "starting_structure": "a calculated one from the Alexandria database"}, "values": {"r²SCAN_gap_without_the_coupling_eV": 1.66, "r²SCAN_gap_with_the_coupling_eV": 1.54, "valence_top_at": "zone-boundary point k = (0.5, 0, −0.5)", "conduction_bottom_at": "zone-boundary point k = (0, 0, 0.5)", "valence_spin_splitting_meV": 0, "valence_spin_splitting_coefficient_α_eV_Å": 0, "conduction_spin_splitting_meV": 0, "conduction_spin_splitting_coefficient_α_eV_Å": 0}, "ground_state": {"method": "r²SCAN+rVV10", "program": "dft", "energy_above_hull_meV_per_atom": 38, "magnetic_order": "none"}, "notes_on_the_results": {"notes": ["Without the coupling, neither edge is a threefold level that lies clear of the other bands, so no split-off energy is given."]}, "run_times": {"this_property": ["r²SCAN single point, 2 runs (10 atoms): 13 s (48 k-points) and 17 s (144 k-points) on 4 vCPUs (Intel Xeon).", "r²SCAN single point with band energies (10 atoms, 48 k-points, bands at 109 k-points): 10 s on 16 vCPUs (Intel Xeon).", "r²SCAN single point with band energies (10 atoms, 48 k-points, bands at 30 k-points): 12 s on 4 vCPUs (Intel Xeon).", "r²SCAN+SOC single point with band energies (10 atoms, 48 k-points, with a search for the band edges over many further k-points): 13 s on 16 vCPUs (Intel Xeon).", "Together these used 8.9 vCPU-minutes."]}}